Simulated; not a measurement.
{"formula": "CsSb2", "space_group": "C2/m", "property": "effective masses", "method": {"name": "r²SCAN+rVV10 without spin–orbit coupling or phonons, as the bare bands' conductivity masses, averaged over each edge's carriers at 300 K", "program": "The DFT code and BoltzTraP2 26.3.1", "known_error": "In our tests against HSE06 with spin–orbit coupling, r²SCAN's mean masses were 8% off for the electrons of 12 semiconductors and 13% off for the holes of nine, which were mostly too light."}, "notes": ["A carrier's mass is the harmonic mean over directions.", "The distance to the next band is the least at one k-point, among the states within 0.1 eV of the edge.", "Spin–orbit coupling on its heavy atoms can change the masses markedly.", "Coordinates of k are in the reciprocal axes of the conventional cell.", "The remaining notes are on the crystal's structure and ground state.", "Without spin–orbit coupling, a narrow gap in r²SCAN+rVV10 of a compound of Sb, Te, Hg or Tl can be too wide as well as too narrow."], "structure": {"cell": {"a": 14.588, "b": 4.182, "c": 8.795, "beta": 105.86}, "sites": [["Cs", "4i", 0.1655, 0, 0.2022], ["Sb", "4i", 0.0924, 0, 0.61], ["Sb", "4i", 0.4352, 0, 0.1895]], "relaxed_in": "r²SCAN+rVV10", "starting_structure": "a calculated one from the Alexandria database"}, "values": {"electron_mass_mₑ": 0.38, "electron_masses_by_direction_mₑ": {"along b": 0.18, "normal to the ab plane": 0.69, "along a": 1.3}, "electron_density_of_states_mass_mₑ": 0.79, "effective_density_of_conduction_states_at_300_K_per_cm3": 1.7e+19, "conduction_bottom_at": "zone-boundary point k = (0, 0, 0.5)", "distance_to_the_next_conduction_band_eV": 0.34, "hole_mass_mₑ": 0.98, "hole_masses_by_direction_mₑ": {"at 2° from c": 0.5, "along b": 1.4, "at 2° from the normal to the bc plane": 2.5}, "hole_density_of_states_mass_mₑ": 1.2, "effective_density_of_valence_states_at_300_K_per_cm3": 3.3e+19, "valence_top_at": "zone-boundary point k = (1, 0, 0)", "distance_to_the_next_valence_band_eV": 0.72}, "ground_state": {"method": "r²SCAN+rVV10", "program": "dft", "energy_above_hull_meV_per_atom": 0, "magnetic_order": "none"}, "run_times": {"this_property": ["r²SCAN+rVV10 single point with band energies, 6 runs (6 atoms, 108 k-points): from 10 s (bands at 289 k-points) to 20 s (bands at 320 k-points) on 16 vCPUs (Intel Xeon), summing to 85 s.", "BoltzTraP2, band interpolation and Boltzmann transport (6 atoms, 3 bands, 635 irreducible k-points): 23 s on 4 vCPUs (AMD EPYC).", "Together these used 24 vCPU-minutes."]}}